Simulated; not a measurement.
{"formula": "Ba2Ti3Ta4O18", "space_group": "P2_1/c", "property": "electric field gradients and quadrupole couplings", "method": {"name": "r²SCAN", "program": "dft", "known_error": "In our tests on 74 crystals, 83 quadrupole couplings of various elements lay typically 10% from the measured ones, and within 25% four times in five, though small ones can be far off."}, "notes": ["The gradients are for atoms at rest. Vzz is the tensor's principal value of largest size. A coupling is the size of eQVzz/h, for the isotope's tabulated quadrupole moment Q (Stone, IAEA, INDC(NDS)-0833, 2021). A site's number counts its element's sites in the structure's order.", "Spin–orbit coupling is left out, which can move the gradients at and beside Ta. In our tests it moved some heavy elements' by next to nothing, and Bi's in Bi₂Se₃ by over half.", "The remaining notes are on the crystal's structure and ground state.", "In a wide-gap oxide of Ti, V, Nb, Ta, Mo or W, the gap in r²SCAN is typically 0 to 15% below the measured edge of absorption, by our tests."], "caution": "Some of these results are doubtful; see the notes after them.", "values": {"sites": {"Ba": {"Vzz_1e21_V_per_m2": 2.99, "asymmetry": 0.53, "isotope": "137Ba", "quadrupole_coupling_size_MHz": 17.1, "highest_NQR_line_MHz": 8.92}, "Ti1": {"Vzz_1e21_V_per_m2": -4.8, "asymmetry": 0.99, "isotope": "49Ti", "quadrupole_coupling_size_MHz": 28.7, "highest_NQR_line_MHz": 5.5}, "Ti2": {"Vzz_1e21_V_per_m2": -3.2, "asymmetry": 0.81, "Vzz_axis": "at 83° to its shortest bond (to O)", "isotope": "49Ti", "quadrupole_coupling_size_MHz": 19.1, "highest_NQR_line_MHz": 3.81}, "Ta1": {"Vzz_1e21_V_per_m2": -13.3, "asymmetry": 0.57, "isotope": "181Ta", "quadrupole_coupling_size_MHz": 1022, "highest_NQR_line_MHz": 212}, "Ta2": {"Vzz_1e21_V_per_m2": 18.7, "asymmetry": 0.85, "isotope": "181Ta", "quadrupole_coupling_size_MHz": 1435, "highest_NQR_line_MHz": 284}, "O1": {"Vzz_1e21_V_per_m2": -1.63, "asymmetry": 0.98, "isotope": "17O", "quadrupole_coupling_size_MHz": 1.01, "highest_NQR_line_MHz": 0.268}, "O2": {"Vzz_1e21_V_per_m2": -1.75, "asymmetry": 0.76, "isotope": "17O", "quadrupole_coupling_size_MHz": 1.08, "highest_NQR_line_MHz": 0.297}, "O3": {"Vzz_1e21_V_per_m2": 1.31, "asymmetry": 0.48, "isotope": "17O", "quadrupole_coupling_size_MHz": 0.813, "highest_NQR_line_MHz": 0.234}, "O4": {"Vzz_1e21_V_per_m2": -2.56, "asymmetry": 0.79, "isotope": "17O", "quadrupole_coupling_size_MHz": 1.59, "highest_NQR_line_MHz": 0.435}, "O5": {"Vzz_1e21_V_per_m2": -1.41, "asymmetry": 0.38, "isotope": "17O", "quadrupole_coupling_size_MHz": 0.873, "highest_NQR_line_MHz": 0.255}, "O6": {"Vzz_1e21_V_per_m2": 0.57, "asymmetry": 0.88, "isotope": "17O", "quadrupole_coupling_size_MHz": 0.355, "highest_NQR_line_MHz": 0.096}, "O7": {"Vzz_1e21_V_per_m2": -2.39, "asymmetry": 0.76, "isotope": "17O", "quadrupole_coupling_size_MHz": 1.48, "highest_NQR_line_MHz": 0.407}, "O8": {"Vzz_1e21_V_per_m2": -1.75, "asymmetry": 0.44, "isotope": "17O", "quadrupole_coupling_size_MHz": 1.08, "highest_NQR_line_MHz": 0.314}, "O9": {"Vzz_1e21_V_per_m2": -2.01, "asymmetry": 0.75, "isotope": "17O", "quadrupole_coupling_size_MHz": 1.25, "highest_NQR_line_MHz": 0.343}}}, "structure": {"cell": {"a": 10.053, "b": 9.989, "c": 7.333, "beta": 111.37}, "sites": [["Ba", "4e", 0.2008, 0.0865, 0.6406], ["Ti", "2a", 0, 0, 0], ["Ti", "4e", 0.376, 0.0142, 0.2842], ["Ta", "4e", 0.1044, 0.7474, 0.7479], ["Ta", "4e", 0.4868, 0.7303, 0.4909], ["O", "4e", 0.0171, 0.5892, 0.2715], ["O", "4e", 0.0696, 0.1605, 0.9225], ["O", "4e", 0.0996, 0.6692, 0.9782], ["O", "4e", 0.1924, 0.5701, 0.6728], ["O", "4e", 0.2985, 0.675, 0.3432], ["O", "4e", 0.3231, 0.1709, 0.3652], ["O", "4e", 0.4052, 0.0896, 0.0635], ["O", "4e", 0.4191, 0.5847, 0.034], ["O", "4e", 0.4913, 0.6633, 0.7421]], "relaxed_in": "r²SCAN", "starting_structure": "a guess, made by putting other elements into another crystal's structure, and relaxing or resizing it with learned potentials"}, "ground_state": {"method": "r²SCAN", "program": "dft", "energy_above_hull_meV_per_atom": 1, "magnetic_order": "none"}, "notes_on_the_results": {"notes": ["Where the asymmetry is near 1, Vzz's sign and axis say little."]}, "run_times": {"this_property": ["r²SCAN single point with electric field gradients (54 atoms, 60 k-points): 22 s on 16 vCPUs (AMD EPYC)."]}}